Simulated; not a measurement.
{"film": "amorphous In–Ga–Zn oxide (In:Ga:Zn = 1:1:2)", "defect": "an oxygen vacancy", "method": "Plane-wave PAW DFT in VASP 6.6.1, with the potentials In_d, Ga_d_GW, Zn, O and H, at 450 eV, in a periodic amorphous cell of about 72 metal atoms, made self-consistent at the one k-point (¼, ¼, ¼). Each run begins with a rough one in PBEsol, which in a charged cell gives a BRMIX warning, as it starts from neutral atoms. Every run is a single point at a structure that r²SCAN relaxed in our DFT code, in a cell that a learned potential had quenched. A defect's structure is a minimum from a search about one site. It needn't be the lowest there, nor its charge the stable one. The cell has one defect for about 100 O, and a uniform background cancels any charge. Its O are matched to the perfect film's by the least movement, which also names any vacant site, and a distance from the defect is from the nearest of that site and its H. r²SCAN and LAK are meta-GGAs, and HSE06 is a screened hybrid. A hyperfine coupling, as ESR or ENDOR sees it, is between the cell's one unpaired electron and a nucleus, with the atoms at rest, scalar relativity and no spin–orbit coupling. It has an isotropic (Fermi contact) part and a dipolar one, and its principal values include both. The core's polarisation is included for O, and left out for the metals. The nuclear g-factors are 5.586 for ¹H, −0.758 for ¹⁷O, 1.231 for ¹¹⁵In, 1.344 for ⁶⁹Ga and 0.350 for ⁶⁷Zn, from PySCF's table. An atom's spin is that within its own sphere, so the atoms' spins add up to less than one, and H's small sphere holds only about 37% of a neutral H atom's. The spread is the share of the atoms over which the spin lies, by the participation ratio of their spins' sizes. The pattern's standard deviation is that in field of all the ESR lines together, resolved splittings included, from the couplings of all the cell's In, Ga and H, taken as those isotopes, over all directions, at a g of 2 and in a much greater field. It isn't one line's width, and where one nucleus gives most of it, ESR may see separate lines. In, Ga and Zn count as bonded to O within 2.65, 2.35 and 2.5 Å, and to H within 2.45, 2.2 and 2.25, and H to O within 1.3. Sites with no such form, which can be most of them, give no value. Two sites that lead to one form count once, and a quantity is over those that have it in all its methods.", "film's_making": "The film is modelled by 8 cubic, periodic and stoichiometric cells of 162 atoms, with no surface and no hydrogen of their own. A learned potential cooled each from a melt, at 30 K/ps from 1,900 to 700 K, at no pressure. Most compositions were cooled more slowly, but those like this one then tend to crystallise. r²SCAN relaxed the cells to zero pressure, though a cube keeps a shear stress of about 1 GPa, and aged them: it put a vacancy (neutral, and +2) or a proton at each O, or a hydride beside each metal atom, relaxed, undid that and relaxed again, and kept any form that was over 0.04 eV lower with no O–O or metal–metal bond. A wider search can still find lower ones. A sputtered or ALD film isn't made so, and its structure may differ.", "known_errors": "Such a form is almost never the stable one, and many sites have none. Of about 2,100, 99% lay over the mean of the two neighbouring charges in HSE06, and a neutral H atom by 1.7 to 3.2 eV. In eight small radicals in r²SCAN, each element's largest principal values were on average within 3% of those of PySCF with all electrons. In another, whose spin lies in a p orbital of O, r²SCAN's isotropic part there was 50% too large, and HSE06's 4%. At a Zn with spin in its d shell, the core's term that is left out can exceed the isotropic coupling. In six defects' cells in r²SCAN, four k-points moved the largest isotropic coupling by at most 3%, though in three the gap closed, so a larger cell, which wasn't tried, might not hold the electron so. LAK's and HSE06's values are at r²SCAN's structure, and would differ at their own. No second code has repeated a film.", "lab_check": "Against the largest principal values at ten nuclei, of interstitial Zn in ZnSe, H in CaF₂, muonium in MgO and the radicals ZnH, GaO and InO, HSE06's median miss was 5%, with eight within 30%, which passes our bars of 15% and three quarters. r²SCAN's was 5%, and LAK's 6%. But the only Ga and In among them, in GaO and InO, were 46 and 68% too small in HSE06, 30 and 44% in r²SCAN, and 10 and 12% in LAK. We found no measured coupling of a vacancy, or in a film.", "summary_of": "Hyperfine couplings", "density_g/cm³": 5.67, "cells": 8, "the standard deviation of the whole ESR pattern at charge +1, in mT": {"values": 37, "how_many_of_those_are_of_a_form_that": {"relaxes to another structure in HSE06": 1, "lies over another that a wider search found at its site": 7, "is shallow in r²SCAN, and may ionise in a larger cell": 12}, "mean": {"r²SCAN": 167.1, "LAK": 167.6, "HSE06": 181.0}, "standard_deviation": {"r²SCAN": 148.5, "LAK": 155.6, "HSE06": 162.3}, "least": {"r²SCAN": 17.0, "LAK": 10.5, "HSE06": 16.2}, "most": {"r²SCAN": 521.9, "LAK": 555.1, "HSE06": 557.2}}, "¹¹⁵In's isotropic coupling at the metal with the most spin at charge +1, in MHz": {"values": 15, "how_many_of_those_are_of_a_form_that": {"lies over another that a wider search found at its site": 3, "is shallow in r²SCAN, and may ionise in a larger cell": 4}, "mean": {"r²SCAN": 3074, "LAK": 3137, "HSE06": 3374}, "standard_deviation": {"r²SCAN": 1194, "LAK": 1293, "HSE06": 1241}, "least": {"r²SCAN": 1260, "LAK": 1192, "HSE06": 1399}, "most": {"r²SCAN": 5084, "LAK": 5407, "HSE06": 5428}, "mean_by_the_atom's_neighbours,_or_for_a_hydroxyl's_H_by_its_O's": {"4 O (9 values)": {"r²SCAN": 3195, "LAK": 3265, "HSE06": 3510}, "5 O (3 values)": {"r²SCAN": 1748, "LAK": 1698, "HSE06": 1945}}}, "⁶⁷Zn's isotropic coupling at the metal with the most spin at charge +1, in MHz": {"values": 4, "how_many_of_those_are_of_a_form_that": {"lies over another that a wider search found at its site": 1, "is shallow in r²SCAN, and may ionise in a larger cell": 3}, "mean": {"r²SCAN": 268, "LAK": 278, "HSE06": 284}, "standard_deviation": {"r²SCAN": 65, "LAK": 68, "HSE06": 65}, "least": {"r²SCAN": 197, "LAK": 206, "HSE06": 218}, "most": {"r²SCAN": 349, "LAK": 362, "HSE06": 371}}, "⁶⁹Ga's isotropic coupling at the metal with the most spin at charge +1, in MHz": {"values": 18, "how_many_of_those_are_of_a_form_that": {"relaxes to another structure in HSE06": 1, "is shallow in r²SCAN, and may ionise in a larger cell": 5, "lies over another that a wider search found at its site": 3}, "mean": {"r²SCAN": 1362, "LAK": 1400, "HSE06": 1396}, "standard_deviation": {"r²SCAN": 420, "LAK": 433, "HSE06": 438}, "least": {"r²SCAN": 725, "LAK": 760, "HSE06": 743}, "most": {"r²SCAN": 2021, "LAK": 2077, "HSE06": 2078}}}